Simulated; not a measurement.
{"step": "CH3CHC* → CH2CHC* + H*", "face": "θ-CuAl₂(101)", "about": "Part of a network of reactions for the thermal atomic layer deposition of CuAl2 on itself. The slab was cut from the crystal at rev-vdW-DF2's lattice (a = 6.044, c = 4.870 Å), and is 6.3 Å thick, with its lowest 42% of atoms held and Al and Cu outermost. In rev-vdW-DF2 its surface energy is 20% above that of the lowest face that was tried, (001), at chemical potentials midway between those of the film's equilibria with its two neighbouring solids. In rev-vdW-DF2's tests of this slab with Cl, CO and an adatom, a finer k-mesh than the energies' moved an energy of adsorption by up to 0.03 eV (2.5%), a wider cell (where the site was the same) by 0.01 eV (1.1%), and more held layers by 0.11 eV (10.4%), where the percentages are of those energies' mean size. By rev-vdW-DF2's static energies this ending would take up more Al even at the film's Al-poor limit, so a lone fragment here binds to a face that would probably be partly covered. The film is taken to be this form of the crystal, though it may grow in another, or be amorphous.", "method": "Plane-wave PAW DFT in our DFT code. rev-vdW-DF2 made the structures and vibrations, from starts that learned potentials proposed, and r²SCAN+rVV10, optB88-vdW and RPBE are single points on those structures. optB88-vdW is close kin to rev-vdW-DF2, so their agreement shows little, and RPBE has no dispersion, so it binds large fragments too weakly. A star marks what is adsorbed. Each fragment is alone in its cell on a clean face, where a film that grows is crowded and rough. Energies are electronic, with no zero-point energy unless they say so. The slab is Al48Cu24, with its lowest 30 atoms held, in a cell of 1.41 nm² by 22.5 Å, with a dipole correction. Its k-mesh is 2×2 shifted for structures and 3×3 shifted for energies, which are extrapolated from a Gaussian smearing of 0.2 eV. Each energy had a search for lower electronic states. rev-vdW-DF2's also tested for a magnet, and the other methods have spin only where it found one. Wavenumbers are with the slab held still, so by the reduced mass the stretch of a bond to one of its atoms is too low, by up to about half where that atom is much the lighter. Reactants and products are each at their lowest found, and apart, from runs that aren't among those timed here. Atoms count as bonded within 1.22 times the sum of their covalent radii plus 0.1 Å, and hollows of different stacking aren't told apart.", "search": "The learned potential PET-MAD began 18 scans and 40 guesses with the bonds half made, and refined the lowest, which it also tried at 24 other places. Another learned potential climbed from 32 copies of the lowest tops. DFT tried 3 of the lowest paths, and a lower one may exist. Moves between sites and conformers are taken to be faster than the step. One calculator jumped between all these structures, which is the likely cause of any warning on its trajectory's energy.", "known_errors": ["Against 15 barriers of small molecules on Ru, Rh, Ir and NiAl, derived from measurements (three are those of functionals that match molecular beams, one of them RPBE), the mean absolute error was 0.41 eV (46% of the mean size) in rev-vdW-DF2, 0.50 (55%) in r²SCAN+rVV10, 0.35 (39%) in optB88-vdW and 0.16 (18%) in RPBE. On average rev-vdW-DF2 put the 7 from the gas 0.56 eV (77%) too low, the 5 splittings on the surface 0.29 eV (31%) too low and the 3 recombinations 0.28 eV (22%) too high. In rev-vdW-DF2, 29 differences between them of over 0.2 eV (0.87 on average) were 58% off, and 86% had the right sign. So rev-vdW-DF2 missed our pass mark (0.2 eV and 25%, with differences under 50% off and 85% right in sign). RPBE met it. Trends between faces are barely tested. No measured case had a halogen, a precursor or a large ligand, or was on Mo or a silicide.", "A random 162 steps were searched again on PET-MAD alone, about three times as hard and from another seed. In rev-vdW-DF2 its top was over 0.1 eV lower (about 14% of a typical barrier) in 24, and that much higher in 11. Only 10 of the lower ones were converged saddles that lead to the products, and those were at most 0.5 eV lower.", "As a test of the program alone, VASP made r²SCAN+rVV10 single points on the same structures for 1099 steps of smaller fragments without spin. Its barriers differed from our DFT code's by a mean 0.004 eV (0.6% of their mean size), and by at most 0.03."], "outcome": "The top is a saddle that was converged on DFT's forces, with a negative curvature along its mode. DFT relaxations from its two sides gave the structures before and after it. Those could stop at 0.05 eV/Å, so either may be a shelf and no true minimum.", "top_above_the_reactants_eV": {"rev-vdW-DF2": 1.38, "r²SCAN+rVV10": 1.44, "optB88-vdW": 1.38, "RPBE": 1.47, "range": "0.09 eV, 6% of their mean size (0.06 eV without RPBE)"}, "reaction_energy_eV": {"rev-vdW-DF2": 0.27, "r²SCAN+rVV10": 0.06, "optB88-vdW": 0.31, "RPBE": 0.45, "range": "0.39 eV, 143% of their mean size (0.25 eV without RPBE)", "signs": "agree"}, "rates": {"about": "By transition-state theory, at kT/h over the highest in free energy of the top and the two sides, with no tunnelling, diffusion or count of equivalent paths. Where two fragments meet, a constant is per site, and is to be multiplied by both coverages. The adsorbate's atoms vibrate harmonically on a rigid slab, with imaginary modes and those under 50 cm⁻¹ raised to that, which understates the entropy of what is loosely bound.", "°C": [200, 300, 400], "forward": {"rev-vdW-DF2_zero_point_change_to_the_top_eV": -0.18, "rev-vdW-DF2_prefactor_over_the_top_at_300_°C_per_s": "2.2e+12", "log10_rate_constant_per_s": {"rev-vdW-DF2": [-0.5, 1.8, 3.4], "r²SCAN+rVV10": [-1.0, 1.3, 3.0], "optB88-vdW": [-0.5, 1.8, 3.4], "RPBE": [-1.4, 1.0, 2.8], "range": [0.9, 0.8, 0.6], "range_without_RPBE": [0.5, 0.5, 0.4]}}, "backward": {"rev-vdW-DF2_zero_point_change_to_the_top_eV": -0.05, "rev-vdW-DF2_prefactor_over_the_top_at_300_°C_per_s": "1.9e+13", "log10_rate_constant_per_s": {"rev-vdW-DF2": [1.9, 3.9, 5.4], "r²SCAN+rVV10": [-1.0, 1.6, 3.4], "optB88-vdW": [2.3, 4.3, 5.7], "RPBE": [2.9, 4.7, 6.1], "range": [3.9, 3.1, 2.7], "range_without_RPBE": [3.3, 2.7, 2.3]}}}, "in_rev-vdW-DF2": {"apart": {"CH3CHC*": "C to 2 Al and 1 Cu; C to 1 Cu", "CH2CHC*": "C to 2 Al and 1 Cu; C to 1 Cu; C to 1 Al", "H*": "H to 1 Al and 1 Cu"}, "along_the_path": {"before": {"eV_against_the_top_on_the_structures_mesh": -1.14, "parting_C4–H7_Å": 1.1, "bonded": "C to 2 Al and 1 Cu"}, "top": {"eV_against_the_top_on_the_structures_mesh": 0.0, "parting_C4–H7_Å": 1.84, "bonded": "C to 2 Al and 1 Cu; H to 1 Al"}, "after": {"eV_against_the_top_on_the_structures_mesh": -0.38, "parting_C4–H7_Å": 3.37, "bonded": "C to 2 Al and 1 Cu; H to 1 Al and 1 Cu"}}, "at_the_top": {"bonds_to_the_slab_Å": {"C1–Al(s)": [1.98, 2.01], "C1–Cu(s)": [2.06], "H7–Al(s)": [1.7]}, "own_bonds_Å": {"C1–C2": 1.42, "C2–H3": 1.1, "C2–C4": 1.39, "C4–H5": 1.09, "C4–H6": 1.09}, "bader_charge_e": -1.97, "bader_charges_e": {"C1": -1.47, "C2": 0.01, "H3": 0.01, "C4": -0.07, "H5": 0.03, "H6": 0.02, "H7": -0.51}, "work_function_eV": {"clean": 4.6, "with_it": 4.49}, "d_band_centre_of_the_bonded_atoms_when_clean_eV": -3.3, "largest_move_of_a_slab_atom_Å": 0.3, "wavenumbers_cm-1": "503i 99 209 256 302 352 410 588 610 681 818 915 981 1108 1174 1265 1395 1480 2981 3021 3120", "structure_Å": "C1 0.00 0.00 0.83; C2 -0.48 0.26 2.14; H3 -0.82 -0.58 2.76; C4 -0.72 1.54 2.62; H5 -1.15 1.69 3.61; H6 -0.22 2.40 2.17; H7 -2.12 2.02 1.53; Al(s) 0.52 1.43 -0.48; Cu(s) -1.64 -0.22 -0.41; Al(s) 0.45 -1.74 0.00; Al(s) -2.84 2.18 0.00"}}, "run_times": ["a search for a fragment's poses with the learned potential PET-MAD (79 atoms): 422 s on 16 vCPUs (Intel Xeon).", "a search for a step's saddles with the learned potential PET-MAD (79 atoms): 495 s on 16 vCPUs (Intel Xeon).", "rev-vdW-DF2 search for a saddle and its ends in our DFT code, with the learned potential PET-MAD choosing the steps (79 atoms): 1,209 s on 16 vCPUs (Intel Xeon).", "rev-vdW-DF2 relaxation of a slab in our DFT code (72 atoms): 53 s on 16 vCPUs (Intel Xeon).", "rev-vdW-DF2 single point on a slab in our DFT code, with a search for lower electronic states, 3 runs (72 to 79 atoms): 18 to 430 s each on 16 vCPUs (AMD EPYC, Intel Xeon).", "r²SCAN+rVV10 single point on a slab in our DFT code, with a search for lower electronic states, 2 runs (72 to 79 atoms): 152 to 345 s each on 16 vCPUs (Intel Xeon).", "optB88-vdW single point on a slab in our DFT code, with a search for lower electronic states, 2 runs (72 to 79 atoms): 28 to 134 s each on 16 vCPUs (AMD EPYC, Intel Xeon).", "RPBE single point on a slab in our DFT code, with a search for lower electronic states, 2 runs (72 to 79 atoms): 21 to 69 s each on 16 vCPUs (AMD EPYC, Intel Xeon).", "searches for saddles and their ends with a learned potential, and not DFT (79 atoms): 6 s on one shared H100.", "rev-vdW-DF2 force constants of an adsorbate by finite differences in our DFT code, 2 runs (79 atoms): 175 to 261 s each on 16 vCPUs (AMD EPYC)."]}